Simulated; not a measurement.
{"formula": "Rb2PaI6", "space_group": "Fm-3m", "property": "altermagnetism and spin splitting", "method": {"name": "r²SCAN+rVV10", "program": "dft", "known_error": "Its classing of a given order agreed with a second analysis for all 137 antiferromagnets in our tests, so it is as sure as the calculated order and structure."}, "notes": ["The values leave out spin–orbit coupling.", "The remaining notes are on the crystal's structure and ground state.", "Few compounds of Pa have been made, so a missing competing phase is likelier than usual.", "A partly filled 5f shell has several states in r²SCAN, and a calculation can end in one that is up to 0.1 eV per atom above the lowest, with another gap and another ranking of the magnetic orders.", "The moments on protactinium are the spins alone, without the orbital moment, which opposes the spin and is usually as large or larger. The real moments on protactinium, and their order, may be quite different, or they may vanish.", "r²SCAN puts the filled 5f levels of protactinium too high and the empty ones too low, so the real gap may be much wider than r²SCAN's, as it was by 1.5 to 2 eV in our tests of three dioxides.", "With spin–orbit coupling a gap in r²SCAN+rVV10 is usually too narrow, so it needn't be nearer the real one than the gap without.", "r²SCAN+rVV10 can choose the wrong magnetic order, or give one to a crystal that really has none."], "caution": "The crystal's structure or ground state is in some doubt; see the notes after the results.", "structure": {"cell": {"a": 11.785}, "sites": [["Rb", "8c", 0.25, 0.25, 0.25], ["Pa", "4a", 0, 0, 0], ["I", "24e", 0.2558, 0, 0]], "relaxed_in": "r²SCAN+rVV10", "starting_structure": "a calculated one from the Alexandria database"}, "values": {"is_altermagnet": false, "largest_spin_moment_within_a_sphere_μB": 1.03}, "ground_state": {"method": "r²SCAN+rVV10", "program": "dft", "energy_above_hull_meV_per_atom": 24, "magnetic_order": "antiferromagnetic"}, "notes_on_the_results": {"notes": ["In the calculated order, spins are opposed in 2/3 of the Pa–Pa pairs at 8.33 Å and in none at 11.78 Å. The real crystal's pattern can be another.", "It isn't an altermagnet, since a translation takes one spin's atoms to the other's, which makes the two spins' bands the same at every k-point. None of the orders that were searched is one.", "The remaining notes are on the crystal's structure and ground state.", "The crystal lies 24 meV per atom above another structure of this formula, one built by analogy with a form of K₂PaI₆, in space group P2_1/c.", "The spins lie 8.3 Å or more apart and hardly couple, so they would be paramagnetic at all but the lowest temperatures.", "The ground state's band edges weren't searched for again with spin–orbit coupling, so its gap with that may be too wide."]}}